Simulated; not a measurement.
{"formula": "AgCuAl2O4", "space_group": "P-6m2", "property": "electric field gradients and quadrupole couplings", "method": {"name": "r²SCAN", "program": "dft", "known_error": "In our tests on 74 crystals, 83 quadrupole couplings of various elements lay typically 10% from the measured ones, and within 25% four times in five, though small ones can be far off."}, "notes": ["The gradients are for atoms at rest. Vzz is the tensor's principal value of largest size. A coupling is the size of eQVzz/h, for the isotope's tabulated quadrupole moment Q (Stone, IAEA, INDC(NDS)-0833, 2021). A site's number counts its element's sites in the structure's order.", "The remaining notes are on the crystal's structure and ground state.", "r²SCAN binds monovalent Cu in oxides too weakly against divalent Cu and the metal, by about 0.1 eV for each Cu atom in our test against measurement. So it makes Cu₂O unstable against CuO and Cu, though the real one is stable.", "r²SCAN puts Cu's and Ag's filled d levels too high, so such a compound's gap is typically 0.8 to 1.5 eV too narrow, and can close."], "structure": {"cell": {"a": 2.864, "c": 11.775}, "sites": [["Ag", "1a", 0, 0, 0], ["Cu", "1d", "1/3", "2/3", 0.5], ["Al", "2i", "2/3", "1/3", 0.2606], ["O", "2g", 0, 0, 0.1794], ["O", "2h", "1/3", "2/3", 0.3421]], "relaxed_in": "r²SCAN", "starting_structure": "a calculated one from the Open Quantum Materials Database"}, "values": {"sites": {"Ag": {"Vzz_1e21_V_per_m2": -16.9, "asymmetry": 0.0}, "Cu": {"Vzz_1e21_V_per_m2": -7.6, "asymmetry": 0.0, "Vzz_axis": "along c (towards a neighbouring O)", "isotope": "63Cu", "quadrupole_coupling_size_MHz": 40.4, "highest_NQR_line_MHz": 20.2}, "Al": {"Vzz_1e21_V_per_m2": 1.04, "asymmetry": 0.0, "isotope": "27Al", "quadrupole_coupling_size_MHz": 3.7, "highest_NQR_line_MHz": 1.11}, "O1": {"Vzz_1e21_V_per_m2": 4.03, "asymmetry": 0.0, "isotope": "17O", "quadrupole_coupling_size_MHz": 2.5, "highest_NQR_line_MHz": 0.749}, "O2": {"Vzz_1e21_V_per_m2": 3.24, "asymmetry": 0.0, "isotope": "17O", "quadrupole_coupling_size_MHz": 2.01, "highest_NQR_line_MHz": 0.602}}}, "ground_state": {"method": "r²SCAN", "program": "dft", "energy_above_hull_meV_per_atom": 27, "magnetic_order": "none"}, "notes_on_the_results": {"notes": ["By Löwdin's projections, Cu's d orbitals hold 9.67 electrons, and dxy + dx²−y² − (dxz + dyz)/2 − dz² is +0.28, with z along the axis of Vzz. These counts move charge from anions to cations, so they compare only between sites with like neighbours, and to about 0.03 electron. A positive imbalance makes Vzz more positive, but uneven p orbitals, which aren't counted, often outweigh it."]}, "run_times": {"this_property": ["r²SCAN single point with electric field gradients (8 atoms, 676 k-points): 9 s on 4 vCPUs (AMD EPYC).", "r²SCAN single point (8 atoms, 676 k-points): 10 s on 4 vCPUs (AMD EPYC).", "Together these used 76 vCPU-seconds."]}}